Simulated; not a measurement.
{"formula": "SrAu4Ga2Sn", "space_group": "R-3m", "property": "band gap", "method": {"name": "HSE06, without phonons or spin–orbit coupling", "program": "dft", "known_error": "In our tests HSE06 closed several narrow gaps, of up to 0.3 eV, and an optical one of 0.75 eV. A zero can also be false where the real crystal has a lower symmetry."}, "structure": {"cell": {"a": 4.364, "c": 31.548}, "sites": [["Sr", "3a", 0, 0, 0], ["Au", "6c", 0, 0, 0.1209], ["Au", "6c", 0, 0, 0.3998], ["Ga", "6c", 0, 0, 0.2527], ["Sn", "3b", 0, 0, 0.5]], "relaxed_in": "r²SCAN", "starting_structure": "a calculated one from the Alexandria database"}, "values": {"band_gap_eV": 0.0, "band_gap_with_spin_orbit_eV": null}, "ground_state": {"method": "r²SCAN", "program": "dft", "energy_above_hull_meV_per_atom": 92, "band_gap_eV": 0.0, "band_gap_with_spin_orbit_eV": 0.0, "magnetic_order": "none"}, "notes_on_the_results": {"notes": ["HSE06 with spin–orbit coupling wasn't run, since so plain a metal would have no gap with it either."]}, "run_times": {"this_property": ["HSE06 single point with band energies (8 atoms, 100 k-points, bands at 5 k-points): 31 s on 16 vCPUs (AMD EPYC)."]}}